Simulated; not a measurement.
{"formula": "RbLi6(BO3)2F", "space_group": "Pnma", "property": "surface energy and band edges", "of": {"face": "(0 3 1)", "termination": "2 Li, with Rb at 0.37 Å beneath it as cut"}, "method": {"name": "r²SCAN on a slab, with HSE06 for the band edges that are marked so", "program": "dft", "known_error": "In our tests on ten faces, ionisation energies were on average 0.4 eV off in HSE06 and 0.8 in r²SCAN, and up to 1.1 and 1.7 too low (MgO), and seven faces' affinities 0.3 and 0.4 eV off on average, and up to 0.9 and 1.2; the surface energy is untested."}, "notes": ["The band edges are the crystal's own, and leave out the face's states in the gap.", "The cut breaks 15.1 Li–O (1.89 to 2.06 Å), 4.3 Rb–O (3.14 to 3.20 Å) and 2.2 Rb–F (2.92 Å) bonds per nm², for the two new faces together.", "The slab is bare and stoichiometric. A learned potential (PET-OMat) chose its cut and starting positions, from which r²SCAN relaxed it, with its middle held. A reconstruction may have been missed.", "The remaining notes are on the crystal's structure and ground state.", "The gap in r²SCAN is typically 20 to 30% too narrow, by our tests."], "caution": "Some of these results are doubtful; see the notes after them.", "structure": {"cell": {"a": 8.427, "b": 15.972, "c": 5.08}, "sites": [["Rb", "4c", 0.1245, 0.25, 0.1127], ["Li", "8d", 0.0729, 0.0579, 0.8636], ["Li", "8d", 0.2001, 0.0372, 0.2981], ["Li", "8d", 0.2135, 0.6391, 0.1176], ["B", "8d", 0.0704, 0.587, 0.5946], ["O", "8d", 0.071, 0.1055, 0.5229], ["O", "8d", 0.0776, 0.5713, 0.8642], ["O", "8d", 0.2096, 0.5773, 0.4518], ["F", "4c", 0.3171, 0.25, 0.5907]], "relaxed_in": "r²SCAN", "starting_structure": "a measured one from the Crystallography Open Database", "slab": {"atoms": 320, "thickness_A": 18.4, "surface_cell": {"a": 8.43, "b": 22.08, "gamma": 90.0}}}, "values": {"surface_energy_J_per_m2": 0.71, "ionisation_energy_eV": 5.01, "electron_affinity_eV": -0.11, "ionisation_energy_hse06_eV": 5.86, "electron_affinity_hse06_eV": -0.35, "gap_at_face_eV": 3.27, "filled_surface_states_above_valence_top_eV": 1.02, "empty_surface_states_below_conduction_bottom_eV": 0.83, "tensile_surface_stress_averaged_over_directions_N_per_m": -0.2, "outer_atoms_move_out_from_slab_middle_A": {"Li": {"least": -0.45, "greatest": -0.21}}}, "ground_state": {"method": "r²SCAN", "program": "dft", "energy_above_hull_meV_per_atom": 5, "magnetic_order": "none"}, "notes_on_the_results": {"notes": ["The lowest of the face's empty states lies only 0.72 eV under the vacuum level, and so may reach well outside the face.", "Another cut of this face gives 0.74 J/m²."]}, "run_times": {"this_property": ["The learned potential PET-OMat, first guess at the structure, which DFT may not use (64 atoms): 20 s on 4 vCPUs (AMD EPYC).", "The learned potential PET-OMat, screening and relaxations of candidate slabs, 5 runs: from 9 s (at most 128 atoms) to 25 min (at most 200 atoms, 9 faces) on 16 vCPUs, summing to 50 min.", "r²SCAN single point, 16 runs: from 10 s (64 atoms, 24 k-points) to 3.1 min (320 atoms, 3 k-points, cell with vacuum) on 16 vCPUs, summing to 17 min.", "r²SCAN relaxation in a fixed cell, 8 runs (cell with vacuum): from 24 s (64 atoms, 8 k-points, 4 steps) to 3.6 min (192 atoms, 8 k-points, 7 steps) on 16 vCPUs, summing to 14 min.", "r²SCAN single point with band energies, 5 runs: from 16 s (64 atoms, 18 k-points, bands at 1 k-point) to 8.7 min (320 atoms, 3 k-points, bands at 11 k-points, cell with vacuum) on 16 vCPUs, summing to 19 min.", "r²SCAN single point with band energies (64 atoms, 8 k-points, bands at 1 k-point): 19 s on 4 vCPUs (Intel Xeon).", "HSE06 single point with band energies (64 atoms, 8 k-points, bands at 1 k-point): 95 s on 16 vCPUs (Intel Xeon).", "HSE06 single point, 4 runs (cell with vacuum): from 97 s (64 atoms, 6 k-points) to 8.6 min (192 atoms, 2 k-points) on 16 vCPUs, summing to 20 min.", "Together these used 33 vCPU-hours.", "These runs were for 4 cuts of its faces together."]}}